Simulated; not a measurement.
{"material": "amorphous Hf₇₂Si₁₉Zr₉ oxynitride with 50% N", "nominal_atomic_percent": {"Hf": 27.69, "N": 30.77, "O": 30.77, "Si": 7.31, "Zr": 3.46}, "how_its_cells_were_made": "The learned potential PET-MAD-S 1.6 cooled 6 melts of about 101 atoms (starting temperature 4300 to 4500 K) at 94 to 290 K/ps, with its pressure corrected to DFT's, to 45% of their starting temperature, and then to 300 K in a few ps. VASP, in r²SCAN+rVV10 without spin, then relaxed each glass's atoms and volume at 0 K. Springs kept the hot anions from pairing. So fast a quench leaves more disorder than a real glass has, and the composition may really crystallise or unmix.", "cell": "Number 6 of 6. One cell's values scatter about the glass's.", "atoms_in_the_cell": {"Hf": 29, "N": 32, "O": 32, "Si": 7, "Zr": 4}, "structure": {"method": "A learned potential's quench, last relaxed in r²SCAN+rVV10 by our DFT code.", "cubic_cell_side_angstrom": 11.044, "positions_angstrom": {"Hf": [[5.9, 0.7, 6.12], [4.85, 6.46, 7.33], [1.36, 2.0, 4.32], [1.08, 3.73, 0.57], [6.84, 4.09, 0.42], [10.31, 10.79, 2.83], [4.92, 9.25, 1.86], [5.96, 6.12, 3.74], [4.4, 8.61, 4.83], [9.74, 5.07, 9.82], [8.51, 6.27, 6.3], [7.1, 1.03, 2.43], [0.1, 7.44, 1.27], [9.35, 2.14, 5.31], [3.71, 1.19, 1.18], [0.6, 2.75, 7.79], [1.56, 6.27, 9.66], [9.85, 1.26, 10.01], [4.12, 3.67, 9.67], [2.88, 10.88, 6.31], [8.56, 9.71, 0.36], [6.26, 0.92, 9.54], [7.38, 3.65, 7.76], [8.07, 8.37, 3.05], [9.86, 8.44, 8.7], [6.64, 7.05, 10.92], [6.79, 8.95, 8.09], [2.88, 0.84, 9.24], [4.1, 5.86, 1.04]], "N": [[3.52, 5.3, 3.0], [8.57, 8.17, 7.1], [9.11, 2.05, 7.69], [10.99, 3.32, 5.67], [2.93, 7.24, 8.31], [5.37, 0.21, 1.9], [0.14, 5.64, 0.19], [2.49, 2.8, 8.6], [7.92, 0.48, 10.6], [4.48, 7.73, 0.44], [2.67, 4.81, 10.77], [4.44, 1.7, 10.33], [5.76, 4.05, 3.94], [5.89, 2.81, 6.42], [1.85, 1.67, 6.29], [7.25, 1.57, 4.49], [8.02, 5.47, 10.7], [8.35, 10.45, 2.42], [9.56, 0.1, 5.91], [4.26, 1.05, 7.48], [4.52, 10.65, 5.19], [10.63, 3.17, 10.02], [9.19, 7.77, 1.55], [6.12, 5.79, 1.68], [6.54, 3.06, 9.48], [3.11, 10.42, 0.02], [7.14, 11.02, 7.61], [5.9, 8.26, 3.45], [1.08, 10.61, 4.59], [2.66, 9.97, 8.24], [3.31, 9.1, 3.14], [0.81, 9.58, 2.02]], "O": [[5.45, 8.45, 6.76], [7.81, 6.62, 4.39], [5.48, 10.0, 9.46], [9.01, 4.9, 7.89], [0.95, 4.77, 7.56], [7.64, 2.71, 1.56], [4.23, 4.58, 7.82], [1.06, 6.56, 2.78], [4.61, 6.53, 5.33], [9.79, 8.98, 4.03], [1.24, 3.86, 2.73], [3.33, 2.91, 4.44], [10.42, 6.13, 5.77], [0.72, 0.64, 9.44], [5.24, 5.17, 10.51], [1.68, 7.98, 10.69], [10.43, 9.02, 10.62], [2.34, 0.73, 2.8], [10.43, 1.61, 3.62], [8.11, 3.87, 5.46], [5.68, 7.4, 9.06], [6.86, 8.76, 1.04], [0.49, 8.64, 7.43], [1.72, 5.24, 5.02], [9.61, 10.55, 8.59], [4.34, 3.05, 1.86], [10.36, 0.34, 0.77], [2.56, 8.69, 5.95], [10.71, 6.67, 8.93], [8.01, 8.42, 9.78], [6.69, 5.59, 7.11], [1.9, 1.93, 0.4]], "Si": [[0.43, 4.93, 5.98], [2.01, 10.13, 3.16], [2.15, 8.52, 7.52], [1.85, 5.3, 3.39], [8.82, 0.36, 7.43], [4.22, 3.75, 3.33], [6.69, 3.14, 4.95]], "Zr": [[3.84, 8.79, 9.82], [3.66, 2.88, 6.71], [1.06, 10.22, 0.05], [10.69, 9.5, 5.67]]}}, "density": {"method": "The volume that VASP's r²SCAN+rVV10 gave after the learned potential's quench.", "known_error": "It was 4% from the measured density (root mean square) in 45 oxide glasses and dense films.", "g_per_cm3": 8.26}, "thermal_conductivity": {"method": "Calculated by the harmonic theory of Allen and Feldman, in r²SCAN+rVV10 without spin, by our plane-wave PAW DFT code. That relaxed the cell's atoms again at its volume, to 0.003 eV/Å, and found its force constants by perturbation theory, at 500 eV and Γ. They were interpolated to 4×4×4 wavevectors, with the long-ranged forces of the Born charges. A mode's diffusivity sums its couplings to the others by the heat flux, and we gave that sum's delta function a Gaussian's standard deviation of 1.2 meV, which is four spacings of the lower half of the modes. The modes have Bose–Einstein statistics, and the structure is frozen at every temperature. Anharmonicity, the long free paths of sound waves, any electrons' heat and a film's interfaces are left out.", "known_error": "It usually reads low, and it failed its check on films. For about 55 bulk oxide glasses at room temperature, it gave a median 0.8 of the measured value, and 0.65 to 1.1 for eight in ten. About a quarter of those were measured as diffusivities, which we multiplied by our own heat capacities. For 19 oxide and nitride films the median was 0.8 too, but that range was 0.5 to 1.6, and it predicted the changes between one laboratory's films no better than assuming none. In–Zn and In–Ga–Zn oxides read 0.45 to 0.75, and no oxide of Hf or Zr could be checked. Other temperatures are nearly unchecked, and the cold values can be much lower still, as Si₃N₄'s was at 100 K.", "at_300_k_w_per_m_k": 0.718, "along_x_y_and_z_at_300_k_w_per_m_k": [0.722, 0.713, 0.718], "by_temperature_w_per_m_k": {"100 K": 0.362, "150 K": 0.488, "200 K": 0.586, "250 K": 0.661, "300 K": 0.718, "400 K": 0.791, "500 K": 0.833, "600 K": 0.858}}, "dielectric_response": {"method": "Perturbation theory in r²SCAN+rVV10 by our DFT code, on a shifted 2×2×2 mesh, with the ions' part from the harmonic modes at Γ. One soft mode can dominate that part in a cell.", "known_error": "These weren't themselves checked against measurements. In 356 oxide cells both constants were a median 2% above those of a method in VASP, whose static constant erred by about 25% against measured oxides. That one was 1.6 to 1.8 times too high for five of nine films with much La or Zr, and only 0.4 to 0.6 of the four highest measured constants, those of Nb₂O₅, SrTa₂O₆, LaLuO₃ and a bismuth borate.", "electronic_dielectric_constant": 5.38, "static_dielectric_constant": 21.4, "mean_born_charges_e": {"Hf": 4.77, "N": -3.11, "O": -2.56, "Si": 3.43, "Zr": 4.78}}, "notes_on_the_results": {"remarks": ["1 of the 6 melts showed Bragg peaks at first, and ended amorphous only when cooled again, faster."]}, "run_times": ["r²SCAN+rVV10 relaxation, perturbation theory with a field and Allen–Feldman sums in our DFT code (104 atoms): 904 s on 16 vCPUs (AMD EPYC)."]}